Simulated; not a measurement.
{"formula": "Y2S3", "space_group": "C2/m", "property": "band gap under pressure", "method": {"name": "r²SCAN+rVV10, from cells of slightly less and more volume with the shape and atoms relaxed, at 0 K", "program": "dft", "known_error": "In our tests of r²SCAN on nine mostly stiff crystals without moments, the gap's dE/d ln V was on average 1.0 eV from the measured one and its dE/dP 7 meV per GPa, though a soft crystal's error per GPa can be many times that."}, "notes": ["The remaining notes are on the crystal's structure and ground state.", "The gap in r²SCAN+rVV10 is typically 20 to 30% too narrow, by our tests."], "caution": "The crystal's structure or ground state is in some doubt; see the notes after the results.", "structure": {"cell": {"a": 6.833, "b": 11.81, "c": 6.717, "beta": 109.54}, "sites": [["Y", "2a", 0, 0, 0], ["Y", "2d", 0, 0.5, 0.5], ["Y", "4g", 0, 0.3304, 0], ["S", "4i", 0.2659, 0, 0.7594], ["S", "8j", 0.2489, 0.3387, 0.7602]], "relaxed_in": "r²SCAN+rVV10", "starting_structure": "a calculated one from the Alexandria database"}, "values": {"gap_slope_with_pressure_meV_per_GPa": -65.4, "gap_slope_with_log_volume_eV": 3.49, "least_direct_gap_slope_with_log_volume_eV": 1.81, "hydrostatic_bulk_modulus_GPa": 53.3}, "ground_state": {"method": "r²SCAN+rVV10", "program": "dft", "energy_above_hull_meV_per_atom": 35, "band_gap_eV": 1.98, "magnetic_order": "none"}, "notes_on_the_results": {"notes": ["With 2% less and more volume (steps of 0.02 in ln V), and the shape and atoms relaxed, the pressure changes by +1.11 and −1.02 GPa, which is a bulk modulus of 53.3 GPa. Each 1% of volume changes a by 0.30%, b by 0.28% and c by 0.40%, and the angles too.", "The r²SCAN+rVV10 gap changes by −72 meV when squeezed and by +68 meV when stretched, so dE/d ln V is 3.49 eV and dE/dP is −65.4 meV per GPa.", "The least direct gap changes by −36 meV when squeezed and by +36 meV when stretched, so its dE/d ln V is 1.81 eV and its dE/dP is −34.0 meV per GPa.", "The remaining notes are on the crystal's structure and ground state.", "The crystal lies 35 meV per atom above another structure of this formula, one from the Materials Project in space group Pnma.", "Another structure of this formula, a measured one (COD 4030479) in space group P2_1/m, lies 25 meV per atom below the crystal."]}, "run_times": {"this_property": ["r²SCAN+rVV10 relaxation in a fixed cell, 7 runs (10 atoms, 180 k-points): from 11 s (2 steps) to 24 s (4 steps) on 16 vCPUs (Intel Xeon), summing to 1.8 min.", "r²SCAN+rVV10 single point with band energies, 3 runs (10 atoms, 36 k-points, bands at 44 k-points): 22 to 24 s each on 4 vCPUs (Intel Xeon), summing to 69 s.", "Together these used 33 vCPU-minutes."]}}